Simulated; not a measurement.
{"formula": "Rb3Sc2Cl9", "space_group": "R-3c", "property": "spin–orbit splittings at the band edges", "method": {"name": "r²SCAN with spin–orbit coupling", "program": "dft", "known_error": "In our tests on 11 semiconductors with no atom heavier than tellurium, r²SCAN's split-off energies were typically 5% under the measured ones (in Carrier and Wei, arXiv:cond-mat/0403409), while its gaps are usually too narrow, and its spin splittings have had only one test against measurement (Sakano et al., arXiv:1205.3005)."}, "notes": ["The bands, and so the gap, were made self-consistent with spin–orbit coupling, with no atom moved.", "The crystal has an inversion, which with time reversal keeps every level twofold, so no band's spins are split.", "The remaining notes are on the crystal's structure and ground state.", "The gap of a halide in r²SCAN+rVV10 is typically 25 to 35% too narrow, by our tests."], "structure": {"cell": {"a": 12.278, "c": 17.531}, "sites": [["Rb", "18e", 0.3388, 0, 0.25], ["Sc", "12c", 0, 0, 0.1509], ["Cl", "18e", 0.8431, 0, 0.25], ["Cl", "36f", 0.005, 0.1746, 0.4131]], "relaxed_in": "r²SCAN+rVV10", "starting_structure": "a calculated one from the Materials Cloud three-dimensional crystals database, as copied in the data set Massive Atomic Diversity"}, "values": {"r²SCAN_gap_without_the_coupling_eV": 4.24, "r²SCAN_gap_with_the_coupling_eV": 4.23, "valence_top_at": "Γ", "conduction_bottom_at": "Γ", "valence_spin_splitting_meV": 0, "valence_spin_splitting_coefficient_α_eV_Å": 0, "conduction_spin_splitting_meV": 0, "conduction_spin_splitting_coefficient_α_eV_Å": 0}, "ground_state": {"method": "r²SCAN+rVV10", "program": "dft", "energy_above_hull_meV_per_atom": 0, "magnetic_order": "none"}, "notes_on_the_results": {"notes": ["Without the coupling, neither edge is a threefold level that lies clear of the other bands, so no split-off energy is given."]}, "run_times": {"this_property": ["r²SCAN single point (28 atoms, 3×3×3 k-mesh): 9 s on 4 vCPUs (AMD EPYC).", "r²SCAN single point (28 atoms, 54 k-points): 11 s on 16 vCPUs (AMD EPYC).", "r²SCAN single point with band energies, 2 runs (28 atoms, 3×3×3 k-mesh): 10 s (bands at 18 k-points) and 12 s (bands at 24 k-points) on 16 vCPUs (AMD EPYC).", "r²SCAN+SOC single point with band energies (28 atoms, 3×3×3 k-mesh, with a search for the band edges over many further k-points): 24 s on 16 vCPUs (AMD EPYC).", "Together these used 16 vCPU-minutes."]}}